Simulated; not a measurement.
{"formula": "Ca2Ge", "space_group": "Pnma", "property": "lattice thermal conductivity", "of": {"temperature_K": 600}, "method": {"name": "the phonons' Boltzmann equation with three-phonon, four-phonon and isotope scattering, and wave-like tunnelling between branches, on forces from r²SCAN", "program": "The DFT code, phono3py 4.13 and FourPhonon 1.3, with our own scripts for the force constants", "known_error": "In our test of r²SCAN near 300 K on 7 crystals with such strongly damped phonons, it was typically a factor of 1.4 from the measured value, and mostly too low."}, "notes": ["The conductivity is a mean over directions, for the perfect lattice as it is at 0 K, whether or not that survives to this temperature.", "The force constants were fitted to the forces in 118 randomly displaced supercells, with Born charges found by perturbation theory with r²SCAN.", "The strongest bonds set the cubic forces' share, which says little of a loosely held atom.", "The carriers' medians are weighted by the heat that each mode carries, and that of the free path needn't be the product of the other two. These medians follow whichever modes still carry the heat, so more scattering can raise them.", "Branches are counted from the lowest at each wavevector.", "The phonons' mesh has 637 wavevectors, and a listed mode's share of the heat is that of all its equivalent wavevectors together. The modes nearest Γ also stand for the longer waves that the mesh misses, so their shares, and those of the lowest frequencies, depend on the mesh.", "Tunnelling between branches is in the conductivity, and is left out of the shares of the heat and of the medians.", "The grains' walls are taken to scatter every phonon. The values by axis within one grain have the bulk crystal's tunnelling.", "An element's sites are numbered in the order in which the structure lists them.", "Wavevectors q are in the reciprocal axes of the conventional cell."], "caution": "Some of these results are doubtful; see the notes after them.", "values": {"conductivity_W_per_m_K": 1.0, "conductivity_by_axis_W_per_m_K": {"a": 0.98, "b": 1.1, "c": 0.98}, "isotopically_pure_conductivity_W_per_m_K": 1.0, "conductivity_in_100_nm_grains_W_per_m_K": 0.91, "conductivity_by_axis_within_one_100_nm_grain_W_per_m_K": {"a": 0.9, "b": 0.97, "c": 0.88}, "frequency_below_which_heat_is_carried_in_100_nm_grains_cm-1": {"50%": 59, "90%": 154}, "percent_of_heat_by_the_lowest_three_branches_in_100_nm_grains": 57, "lattice_thermal_diffusivity_mm2_per_s": 0.69, "isochoric_heat_capacity_MJ_per_m3_K": 1.47, "heat_carriers": {"median_free_path_nm": 5.3, "median_speed_km_per_s": 2.3, "median_lifetime_ps": 2.1, "percent_of_heat_capacity_that_carries_half_the_heat": 1.5}, "frequency_below_which_heat_is_carried_cm-1": {"50%": 53, "90%": 148}, "percent_of_heat_by_frequency_cm-1": {"0 to 40": 36, "40 to 60": 21, "60 to 80": 12, "80 to 100": 9, "100 to 120": 6, "120 to 140": 5, "140 to 160": 4, "160 to 180": 2, "180 to 200": 2, "over 200": 4}, "percent_of_heat_by_branch": {"1": 19, "2": 19, "3": 25, "4": 5, "5": 5, "6": 3, "7 to 36": 26}, "modes_that_carry_the_most_heat": [{"branch": 3, "at": "q = (0, 0, 1/7)", "equivalent_wavevectors": 2, "frequency_cm-1": 25, "speed_km_per_s": 4.7, "lifetime_ps": 15, "percent_of_heat": 2.9}, {"branch": 3, "at": "q = (0, 1/13, 0)", "equivalent_wavevectors": 2, "frequency_cm-1": 26, "speed_km_per_s": 4.7, "lifetime_ps": 14, "percent_of_heat": 2.7}, {"branch": 3, "at": "q = (1/7, 1/13, 1/7)", "equivalent_wavevectors": 8, "frequency_cm-1": 46, "speed_km_per_s": 4.4, "lifetime_ps": 3.7, "percent_of_heat": 2.2}, {"branch": 3, "at": "q = (1/7, 0, 0)", "equivalent_wavevectors": 2, "frequency_cm-1": 26, "speed_km_per_s": 4.0, "lifetime_ps": 11, "percent_of_heat": 2.0}, {"branch": 3, "at": "q = (1/7, 0, 1/7)", "equivalent_wavevectors": 4, "frequency_cm-1": 36, "speed_km_per_s": 4.2, "lifetime_ps": 6.6, "percent_of_heat": 2.0}, {"branch": 3, "at": "q = (0, 1/13, 1/7)", "equivalent_wavevectors": 4, "frequency_cm-1": 36, "speed_km_per_s": 4.6, "lifetime_ps": 5.2, "percent_of_heat": 1.7}, {"branch": 3, "at": "q = (1/7, 1/13, 0)", "equivalent_wavevectors": 4, "frequency_cm-1": 40, "speed_km_per_s": 4.8, "lifetime_ps": 4.4, "percent_of_heat": 1.7}, {"branch": 1, "at": "q = (1/7, 1/13, 0)", "equivalent_wavevectors": 4, "frequency_cm-1": 20, "speed_km_per_s": 2.3, "lifetime_ps": 15, "percent_of_heat": 1.4}], "heat_capacity_weighted_anharmonic_linewidth_percent_of_frequency": 4.5, "cubic_forces_at_classical_thermal_displacements_percent_of_harmonic": 25, "four_phonon_percent_of_heat_carrying_phonons_scattering": 15, "tunnelling_percent_of_conductivity": 26}, "structure": {"cell": {"a": 7.654, "b": 4.832, "c": 9.015}, "sites": [["Ca", "4c", 0.0188, 0.25, 0.1768], ["Ca", "4c", 0.1531, 0.25, 0.5757], ["Ge", "4c", 0.2536, 0.25, 0.8966]], "relaxed_in": "r²SCAN", "starting_structure": "a calculated one from the Materials Project"}, "ground_state": {"method": "r²SCAN", "program": "dft", "energy_above_hull_meV_per_atom": 0, "magnetic_order": "none"}, "notes_on_the_results": {"notes": ["The conductivity would be 14% higher without four-phonon scattering, and unchanged in the relaxation-time approximation.", "Our own correction for the longest sound waves, which phono3py's mesh samples poorly, gives 9% of the conductivity.", "Tunnelling isn't calculated again for the mean values without four-phonon scattering, with one isotope of each element and in grains, but is held at 0.26 W/(m K).", "By the fitted force constants, the lowest optical mode at Γ is 74 cm⁻¹, moving the atoms mostly along b, with 69% of its kinetic energy on Ge and 31% on Ca (18% on Ca1 and 14% on Ca2); and the lowest mode of the waves that double the cell, at q = (0, 0, 1/2), is 46 cm⁻¹, moving the atoms mostly along b, with 51% of its kinetic energy on Ge and 49% on Ca (28% on Ca1 and 22% on Ca2).", "At 600 K its phonons are strongly damped. Heat then also shifts their frequencies, which is left out, and can change the value by a third or more.", "A separate calculation of its harmonic spectrum, by frozen waves, found no imaginary mode at its own wavevectors.", "The remaining notes are on the crystal's structure and ground state.", "At its size, the gap in r²SCAN is typically 20 to 40% too narrow, by our tests, and can be under half the real one."]}, "run_times": {"this_property": ["Drawing of randomly displaced supercells: 2 s on 4 vCPUs (Intel Xeon).", "r²SCAN single point, 116 runs: from 9 s (36 atoms, 8 k-points) to 38 s (60 atoms, 2×2×2 k-mesh) on 16 vCPUs (AMD EPYC), summing to 36 min.", "r²SCAN single point, 6 runs (48 atoms, 4 k-points): 30 to 32 s each on 4 vCPUs (AMD EPYC), summing to 3.1 min.", "r²SCAN DFPT permittivity and Born charges with their ground state (12 atoms, 120 k-points, further k-points of its own for the field's response): 92 s on 16 vCPUs (Intel Xeon).", "phono3py and FourPhonon, phonon Boltzmann transport with three-phonon scattering and randomly sampled four-phonon processes, after a fit of force constants to given forces (12 atoms, 637 three-phonon q-points): 2.3 min on 16 vCPUs (AMD EPYC).", "Together these used 11 vCPU-hours."]}}